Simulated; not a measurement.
{"step": "CH2OH* → CHOH* + H*", "face": "Al₃Ti(110)", "about": "Part of a network of reactions for the thermal atomic layer deposition of Al3Ti on itself. The slab was cut from the crystal at rev-vdW-DF2's lattice (a = 3.833, c = 8.610 Å), and is 8.1 Å thick, with its lowest 57% of atoms held and Al outermost. In rev-vdW-DF2 it had the lowest surface energy of 23 endings of 9 low-index faces that aren't polar, each in its smallest cell, at chemical potentials midway between those of the film's equilibria with its two neighbouring solids. In rev-vdW-DF2's tests of this slab with Cl, CO and an adatom, a finer k-mesh than the energies' moved an energy of adsorption by up to 0.03 eV (1.9%), a wider cell (where the site was the same) by 0.007 eV (0.5%), and more held layers by 0.07 eV (4.5%), where the percentages are of those energies' mean size.", "method": "Plane-wave PAW DFT in our DFT code. rev-vdW-DF2 made the structures and vibrations, from starts that learned potentials proposed, and r²SCAN+rVV10, optB88-vdW and RPBE are single points on those structures. optB88-vdW is close kin to rev-vdW-DF2, so their agreement shows little, and RPBE has no dispersion, so it binds large fragments too weakly. A star marks what is adsorbed. Each fragment is alone in its cell on a clean face, where a film that grows is crowded and rough. Energies are electronic, with no zero-point energy unless they say so. The slab is Al66Ti18, with its lowest 48 atoms held, in a cell of 1.40 nm² by 25 Å, with a dipole correction. Its k-mesh is 2×2 shifted for structures and 3×3 shifted for energies, which are extrapolated from a Gaussian smearing of 0.2 eV. Each energy had a search for lower electronic states. rev-vdW-DF2's also tested for a magnet, and the other methods have spin only where it found one. Wavenumbers are with the slab held still, so by the reduced mass the stretch of a bond to one of its atoms is too low, by up to about half where that atom is much the lighter. Reactants and products are each at their lowest found, and apart, from runs that aren't among those timed here. Atoms count as bonded within 1.22 times the sum of their covalent radii plus 0.1 Å, and hollows of different stacking aren't told apart.", "search": "The learned potential PET-MAD began 18 scans and 40 guesses with the bonds half made, and refined the lowest, which it also tried at 24 other places. Another learned potential climbed from 32 copies of the lowest tops. DFT tried 1 of the lowest paths, and a lower one may exist. Moves between sites and conformers are taken to be faster than the step. One calculator jumped between all these structures, which is the likely cause of any warning on its trajectory's energy.", "known_errors": ["Against 15 barriers of small molecules on Ru, Rh, Ir and NiAl, derived from measurements (three are those of functionals that match molecular beams, one of them RPBE), the mean absolute error was 0.41 eV (46% of the mean size) in rev-vdW-DF2, 0.50 (55%) in r²SCAN+rVV10, 0.35 (39%) in optB88-vdW and 0.16 (18%) in RPBE. On average rev-vdW-DF2 put the 7 from the gas 0.56 eV (77%) too low, the 5 splittings on the surface 0.29 eV (31%) too low and the 3 recombinations 0.28 eV (22%) too high. In rev-vdW-DF2, 29 differences between them of over 0.2 eV (0.87 on average) were 58% off, and 86% had the right sign. So rev-vdW-DF2 missed our pass mark (0.2 eV and 25%, with differences under 50% off and 85% right in sign). RPBE met it. Trends between faces are barely tested. No measured case had a halogen, a precursor or a large ligand, or was on Mo or a silicide.", "A random 162 steps were searched again on PET-MAD alone, about three times as hard and from another seed. In rev-vdW-DF2 its top was over 0.1 eV lower (about 14% of a typical barrier) in 24, and that much higher in 11. Only 10 of the lower ones were converged saddles that lead to the products, and those were at most 0.5 eV lower.", "As a test of the program alone, VASP made r²SCAN+rVV10 single points on the same structures for 1099 steps of smaller fragments without spin. Its barriers differed from our DFT code's by a mean 0.004 eV (0.6% of their mean size), and by at most 0.03."], "outcome": "The top is a saddle that was converged on DFT's forces, with a negative curvature along its mode. DFT relaxations from its two sides gave the structures before and after it. Those could stop at 0.05 eV/Å, so either may be a shelf and no true minimum.", "top_above_the_reactants_eV": {"rev-vdW-DF2": 1.01, "r²SCAN+rVV10": 1.08, "optB88-vdW": 1.08, "RPBE": 1.29, "range": "0.28 eV, 25% of their mean size (0.07 eV without RPBE)"}, "reaction_energy_eV": {"rev-vdW-DF2": 0.7, "r²SCAN+rVV10": 0.75, "optB88-vdW": 0.71, "RPBE": 1.0, "range": "0.30 eV, 38% of their mean size (0.05 eV without RPBE)", "signs": "agree"}, "rates": {"about": "By transition-state theory, at kT/h over the highest in free energy of the top and the two sides, with no tunnelling, diffusion or count of equivalent paths. Where two fragments meet, a constant is per site, and is to be multiplied by both coverages. The adsorbate's atoms vibrate harmonically on a rigid slab, with imaginary modes and those under 50 cm⁻¹ raised to that, which understates the entropy of what is loosely bound.", "°C": [200, 300, 400], "forward": {"rev-vdW-DF2_zero_point_change_to_the_top_eV": -0.2, "rev-vdW-DF2_prefactor_over_the_top_at_300_°C_per_s": "2.9e+12", "log10_rate_constant_per_s": {"rev-vdW-DF2": [3.7, 5.3, 6.4], "r²SCAN+rVV10": [3.0, 4.7, 5.9], "optB88-vdW": [3.0, 4.7, 5.9], "RPBE": [0.7, 2.8, 4.3], "range": [3.0, 2.5, 2.1], "range_without_RPBE": [0.7, 0.6, 0.5]}}, "backward": {"rev-vdW-DF2_zero_point_change_to_the_top_eV": -0.03, "rev-vdW-DF2_prefactor_over_the_top_at_300_°C_per_s": "6.3e+12", "log10_rate_constant_per_s": {"rev-vdW-DF2": [9.7, 10.3, 10.7], "r²SCAN+rVV10": [9.6, 10.2, 10.6], "optB88-vdW": [9.1, 9.8, 10.2], "RPBE": [10.0, 10.5, 10.9], "range": [0.9, 0.7, 0.7], "range_without_RPBE": [0.6, 0.5, 0.5]}}}, "in_rev-vdW-DF2": {"apart": {"CH2OH*": "C to 1 Al; O to 1 Al", "CHOH*": "C to 2 Al and 1 Ti; O to 1 Al", "H*": "H to 2 Al and 1 Ti"}, "along_the_path": {"before": {"eV_against_the_top_on_the_structures_mesh": -1.06, "parting_C1–H2_Å": 1.1, "bonded": "C to 1 Al; O to 1 Al"}, "top": {"eV_against_the_top_on_the_structures_mesh": 0.0, "parting_C1–H2_Å": 1.72, "bonded": "C to 2 Al and 1 Ti; H to 1 Al and 1 Ti; O to 1 Al"}, "after": {"eV_against_the_top_on_the_structures_mesh": -0.3, "parting_C1–H2_Å": 2.5, "bonded": "C to 2 Al and 1 Ti; H to 2 Al and 1 Ti; O to 1 Al"}}, "at_the_top": {"bonds_to_the_slab_Å": {"C1–Al(s)": [2.0, 2.48], "C1–Ti(s)": [2.35], "H2–Ti(s)": [1.85], "H2–Al(s)": [1.92], "O4–Al(s)": [1.92]}, "own_bonds_Å": {"C1–H3": 1.1, "C1–O4": 1.54, "O4–H5": 0.99}, "bader_charge_e": -1.82, "bader_charges_e": {"C1": -0.69, "H2": -0.53, "H3": 0.03, "O4": -1.18, "H5": 0.55}, "work_function_eV": {"clean": 4.3, "with_it": 4.09}, "d_band_centre_of_the_bonded_atoms_when_clean_eV": 1.23, "largest_move_of_a_slab_atom_Å": 0.2, "wavenumbers_cm-1": "726i 142 200 298 379 444 516 628 676 838 1077 1206 1373 2972 3430", "structure_Å": "C1 0.00 0.00 1.00; H2 -0.79 -1.46 0.56; H3 0.54 -0.54 1.80; O4 -1.23 0.62 1.70; H5 -1.82 -0.11 1.98; Ti(s) -0.32 -0.90 -1.14; Al(s) 1.13 1.35 0.07; Al(s) -1.83 1.36 0.03; Al(s) -1.67 -3.07 -0.01"}}, "run_times": ["a search for a fragment's poses with the learned potential PET-MAD (89 atoms): 190 s on 16 vCPUs (AMD EPYC).", "a search for a step's saddles with the learned potential PET-MAD (89 atoms): 885 s on 16 vCPUs (Intel Xeon).", "rev-vdW-DF2 search for a saddle and its ends in our DFT code, with the learned potential PET-MAD choosing the steps (89 atoms): 405 s on 16 vCPUs (AMD EPYC).", "rev-vdW-DF2 relaxation of a slab in our DFT code (84 atoms): 22 s on 16 vCPUs (AMD EPYC).", "rev-vdW-DF2 single point on a slab in our DFT code, with a search for lower electronic states, 3 runs (84 to 89 atoms): 16 to 228 s each on 16 vCPUs (AMD EPYC).", "r²SCAN+rVV10 single point on a slab in our DFT code, with a search for lower electronic states, 2 runs (84 to 89 atoms): 87 to 181 s each on 16 vCPUs (AMD EPYC, Intel Xeon).", "optB88-vdW single point on a slab in our DFT code, with a search for lower electronic states, 2 runs (84 to 89 atoms): 23 to 255 s each on 16 vCPUs (AMD EPYC, Intel Xeon).", "RPBE single point on a slab in our DFT code, with a search for lower electronic states, 2 runs (84 to 89 atoms): 21 to 68 s each on 16 vCPUs (AMD EPYC, Intel Xeon).", "searches for saddles and their ends with a learned potential, and not DFT (89 atoms): 8 s on one shared H100.", "rev-vdW-DF2 force constants of an adsorbate by finite differences in our DFT code (89 atoms): 539 s on 16 vCPUs (AMD EPYC)."]}